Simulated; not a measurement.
{"what": "Modifying a surface, as before an etch: O replaced by 2 F, on fluorinated α-Al₂O₃(0001), with 15.3 bridging F per nm²", "coverage": "2 exchanges in the cell, which is 1.5 per nm², or 2/7 for each (1×1) cell of the unreconstructed face", "series": "The coverage changes, through 1, 2, 3, 4 and 6 in the cell.", "method": "Plane-wave PAW DFT in our DFT code, with a smooth cutoff centred on 570 eV, a Γ-centred 2×2 mesh, a dipole correction, and Gaussian smearing of 0.02 eV, extrapolated to zero. Slabs and gases were relaxed in r²SCAN+rVV10. RPBE, rev-vdW-DF2 and HSE06 are single points on the r²SCAN+rVV10 structures and lattice, and of those only rev-vdW-DF2 has dispersion. The cell keeps the untreated lattice, so a modified layer can be strained. Energies have no zero-point, thermal or spin–orbit terms, and none is a barrier. Each slab's energy had a search for lower electronic states, spin-polarised ones included (a lighter one in HSE06). Each gas is the lowest of a few shapes, in each functional's own lowest spin, which needn't be the measured ground state.", "starting_surface": "Al₄₂F₄₂O₄₂, over 137.0 Å². The slab was cut from the bulk crystal, with 4 Al–O₃–Al layers, of which the lowest is held. Each outer Al and its three O were replaced by three F. Its back has the same ending, which is held too.", "search": "Basin hopping with short anneals, on the learned potentials PET-MAD-XS and PET-MAD-S (1.6), which have no spin, tried 4,800 structures, with the added atoms on the surface, in its bonds and beneath it. From the lowest, 400 more were tried on another learned potential. The surface's own atoms could move, but none was added or lost beyond the exchange, which fixes only the net composition. A structure didn't count if a molecule had come off, if two like added atoms had bonded, if one lay among the held atoms, or if it stood over 6 Å above the starting top. DFT calculated 20 of them and relaxed 19, with PET-MAD-S choosing the optimiser's steps. The lowest in this cell needn't be the real surface's form, nor one that it can reach.", "known_errors": "This surface's values haven't been checked against measurements. On elemental metals, r²SCAN+rVV10 overbound 14 measured adatoms by a mean 12% of their bonds (0.41 eV), and RPBE erred by 5%. Against nine measured enthalpies of reactions among main-group gases, the bare electronic energies were off by a mean 2% (0.16 eV) in r²SCAN+rVV10, 8% in RPBE, 5% in rev-vdW-DF2 and 2% in HSE06. Against four of tungsten's fluorides, which also lack spin–orbit coupling, r²SCAN+rVV10 overbound by a mean 7% (0.9 eV). Removal energies haven't been checked against measurements, and aren't etch rates. They can jump by several eV between coverages, with how well the hole heals. Of about 1,600 whose remaining atoms another calculation also reached, a fifth were over 10% lower with the rest in its lowest known form. RPBE's removal energies can be far below the others'. In one test each on Si, TiN and HfO₂, relaxing the slabs in RPBE at its own volume raised them by 1, 5 and 19% (up to 0.65 eV), which closed under a fifth of that difference. A second search, twice as hard and from another seed, ended over 0.05 eV a cell above or below the first in 3 of 78 plain overlayers, and in 33 of 76 rebuilt layers. Those 33 differed by a median 3% of the mean reaction energy (0.04 eV), and four by over 10%. On the same structures and one k-point, VASP differed from our DFT code by a mean 0.7% in both 173 reaction energies (0.01 eV) and 100 removal energies (0.03 eV). Lower structures can still have been missed. A rebuilt layer's shift of levels depends on the structure that its search ended in, which all the methods share. In 76 such layers a second search moved it by a mean 22% (0.24 eV) in r²SCAN+rVV10, and by up to 2 eV, with a change of sign. It moved 78 plain overlayers' shifts by a mean 4%, and seven of those by 0.05 to 0.5 eV.", "lowest_structure_in_r²SCAN+rVV10": "Back bonds broken in the cell, besides those of the atoms that were exchanged: 1. Added atoms that lie beneath a neighbour: 2. Atoms other than H, N, O, S and halogens that lie over 1.2 Å from the starting places that they best match: 1 Al (up to 2.5 Å; 1 lifted by over 1.5 Å, and at most 2.5).", "reaction_energies_eV (negative is downhill)": [{"reaction": "O(surface) + 2 HF(g) → 2 F(surface) + H₂O(g)", "mean_from_the_starting_surface": {"r²SCAN+rVV10": -0.17, "RPBE": -0.21, "rev-vdW-DF2": -0.12, "HSE06": -0.07}, "methods_on_its_sign": "they agree", "mean_from_1_to_2_in_the_cell": {"r²SCAN+rVV10": -0.2, "RPBE": -0.17, "rev-vdW-DF2": -0.08, "HSE06": -0.11}}, {"reaction": "O(surface) + F₂(g) → 2 F(surface) + 1/2 O₂(g)", "mean_from_the_starting_surface": {"r²SCAN+rVV10": -3.31, "RPBE": -3.25, "rev-vdW-DF2": -3.11, "HSE06": -3.27}, "methods_on_its_sign": "they agree"}], "taking_off_an_atom": {"about": "The energy to take one atom of the surface into the gas, alone or with ligands from within 5 Å. PET-MAD-S ranked up to 12 unlike atoms that have enough within that reach, mostly with only their own and the nearest others, and DFT relaxed what the easiest of those left behind. That had no further search, so each value is an upper bound on its reaction's energy in this cell. A lone atom was taken from a modified site. Bonds and moves are net changes, since a like atom can drop into the hole. Only these products were tried.", "from_this_surface": [{"leaves_as": "AlF₃(g)", "its_unpaired_electrons_in_r²SCAN+rVV10": 0, "energy_eV": {"r²SCAN+rVV10": 3.37, "RPBE": 1.9, "rev-vdW-DF2": 2.82, "HSE06": 2.73}, "methods_on_the_sign": "they agree", "bonds_cut": {"Al–F": 3}, "net_bonds_gained_by_the_rest": {"Al–O": -1}, "its_ligands": "It had 3 of its 3 ligands already.", "atoms_tried": 4, "largest_move_of_the_rest_Å": 0.42}]}, "the_modified_layer": {"about": "All in r²SCAN+rVV10, as means over each group. For the surface's own atoms, two numbers are the values before and after the modification. Bonds are judged by distance. A back bond joins two of the starting surface's atoms, other than H and terminal groups, and counts as broken once it's 25% longer or another atom has gone into it. ICOHP (more negative for a stronger covalent bond, and not a bond energy) and the bond order ICOBI come from our DFT code's own, still provisional projection, and compare only between bonds of the same elements. Bader's charges are left out where their basins are in doubt. Löwdin's depend on the projection, and show only trends.", "added_atoms": [{"atoms": "2 F, bonded to 3 Al, with at least one of those over 0.6 Å above it", "height_over_those_Å": 0.27, "Bader_charge_e": -0.92, "Löwdin_charge_e": -0.42, "F–Al": {"length_Å": 1.944, "range_Å": [1.84, 2.05], "ICOHP_eV": -3.72, "ICOBI": 0.26}}, {"atoms": "2 F, bonded to 1 Al", "height_over_those_Å": 0.98, "Bader_charge_e": -0.87, "Löwdin_charge_e": -0.55, "F–Al": {"length_Å": 1.653, "ICOHP_eV": -7.47, "ICOBI": 0.63}}], "lowest_and_highest_added_atom_over_the_starting_top_Å": [-2.13, 2.48], "mean_distance_to_the_nearest_like_added_atom_Å": {"F": 2.82}, "the_surface's_atoms": [{"atoms": "6 Al, bonded to 1 F of the added atoms", "rise_Å": 0.0, "Bader_charge_e": [2.6, 2.61], "change_of_Löwdin_charge_e": 0.03, "back_bonds_an_atom": {"before": 6.0, "kept": 5.0, "lost_in_the_exchange": 1.0}, "kept_back_bonds": {"to": "F, O", "length_Å": [1.887, 1.872], "ICOHP_eV": [-4.78, -4.99], "ICOBI": [0.388, 0.408]}}, {"atoms": "1 lifted Al, bonded to 2 F of the added atoms", "rise_Å": 2.54, "Bader_charge_e": [2.62, 2.63], "change_of_Löwdin_charge_e": 0.2, "back_bonds_an_atom": {"before": 6.0, "kept": 3.0, "broken": 1.0, "lost_in_the_exchange": 2.0}, "kept_back_bonds": {"to": "F", "length_Å": [1.845, 1.881], "ICOHP_eV": [-4.84, -4.33], "ICOBI": [0.34, 0.32]}}], "broken_back_bonds_in_the_cell": 1}, "levels_eV": {"about": "The edges are the highest filled and lowest empty levels on the mesh, from the vacuum over the top face. The whole slab's are often states of its untreated back. They are a thin slab's, which may be surface states, and aren't the bulk's ionisation energy or electron affinity.", "edges": {"r²SCAN+rVV10": {"before": {"whole_slab": [-9.32, -1.61]}, "after": {"whole_slab": [-9.22, -2.59]}}, "HSE06": {"before": {"whole_slab": [-10.19, -1.5]}, "after": {"whole_slab": [-10.35, -2.46]}}}, "rise_of_the_vacuum_level_over_the_held_atoms'_potential": {"r²SCAN+rVV10": 0.95, "RPBE": 0.94, "rev-vdW-DF2": 0.93, "HSE06": 0.96}}, "other_structures": {"others_that_r²SCAN+rVV10_relaxed_to_within_0.01_to_0.2_eV_a_cell": 5, "some_with_other_sites_or_bonds (which needn't be the next lowest)": [{"r²SCAN+rVV10_energy_above_this_one_eV_a_cell": 0.26, "added_atoms": "2 F bonded to 3 Al, with at least one of those over 0.6 Å above it; 1 F bonded to 1 Al; 1 F bonded to 2 Al. Broken bonds of the surface's own: 1."}]}, "structure": {"about": "Relaxed in r²SCAN+rVV10, in Cartesian Å, and without its 35 deepest atoms.", "cell": [[12.576, 0.0, 0.0], [-6.288, 10.891, 0.0], [0.0, 0.0, 26.0]], "added": ["F 6.48 4.69 10.79", "F 6.34 2.05 10.56", "F 4.65 4.13 6.22", "F 7.55 4.81 6.18"], "others": ["Al 6.35 3.47 9.70", "F 4.98 2.89 8.63", "F 7.69 3.03 8.59", "F 6.18 4.99 8.38", "F -1.91 3.52 8.33", "F -0.50 1.46 8.33", "F 6.70 7.67 8.32", "F 2.55 1.96 8.32", "F -4.77 10.58 8.32", "F 5.26 9.72 8.32", "F 2.22 9.25 8.31", "F -2.28 10.80 8.31", "F 4.21 7.45 8.30", "F -0.27 9.02 8.30", "F -1.40 6.13 8.30", "F 0.64 4.35 8.30", "F 7.04 0.42 8.30", "F 1.67 6.62 8.30", "F -2.84 8.17 8.30", "F 9.55 1.25 8.29", "F 3.15 4.61 8.26", "F 8.68 5.84 8.26", "Al 7.12 6.15 7.55", "Al 3.64 3.09 7.54", "Al 7.99 1.67 7.49", "Al 6.29 10.89 7.49", "Al -1.78 9.33 7.49", "Al -0.89 4.66 7.49", "Al 2.70 7.79 7.48", "Al 10.75 2.06 7.20", "Al 2.70 0.52 7.18", "Al 5.40 8.29 7.18", "Al 0.92 9.89 7.17", "Al -2.71 6.73 7.15", "Al 1.81 5.18 7.15", "O 3.92 1.72 6.29", "O 9.20 2.56 6.28", "O 5.82 6.64 6.26", "O -0.62 3.22 6.25", "O 1.12 0.96 6.25", "O 6.57 9.44 6.25", "O -3.18 9.83 6.25", "O 11.20 0.48 6.25", "O -1.53 7.88 6.24", "O 1.32 8.26 6.24", "O 8.40 0.08 6.24", "O -0.69 10.28 6.24", "O 0.22 5.63 6.24", "O 3.83 8.72 6.24", "O 8.27 7.16 6.23", "O 2.24 3.59 6.23", "O -2.29 5.14 6.23", "O 2.98 6.33 6.23", "O 6.77 1.96 6.20", "Al 5.44 1.06 5.47", "Al 0.89 2.59 5.44", "Al -4.48 8.82 5.44", "Al 3.60 10.37 5.44", "Al 0.00 7.27 5.43", "Al 4.49 5.76 5.38", "Al 9.05 4.10 5.38", "Al 8.06 1.53 4.92", "Al -0.88 4.67 4.89", "Al -1.79 9.36 4.89", "Al 0.00 0.00 4.89", "Al 2.68 7.79 4.89", "Al 7.21 6.28 4.86", "Al 3.55 3.08 4.85", "O 5.89 5.22 4.10", "O 5.11 2.50 4.08", "O 7.89 3.20 4.08", "O 3.40 4.74 4.07", "O 4.27 0.09 4.07", "O 9.61 0.93 4.07", "O -3.11 8.34 4.07", "O 0.64 4.03 4.07", "O -0.21 1.63 4.07", "O -4.77 10.26 4.07", "O 8.71 5.59 4.07", "O 4.22 7.15 4.07", "O -0.28 8.70 4.07", "O 4.99 9.89 4.06", "O 2.28 2.09 4.06", "O -1.11 6.30 4.06", "O 1.39 6.78 4.06", "O 10.39 3.67 4.06", "O 6.96 7.87 4.06", "O 2.49 9.40 4.05", "O 6.78 0.55 4.04"]}, "run_times": ["r²SCAN+rVV10 relaxation of the starting surface in our DFT code, with other functionals' single points (126 atoms): 353 s on 16 vCPUs (AMD EPYC).", "r²SCAN+rVV10 relaxations of a gas in our DFT code, with other functionals' single points, 5 runs (2 to 4 atoms): 85 to 1,851 s each on 8 vCPUs (AMD EPYC).", "relaxations with the treatment undone, on the learned potential PET-MAD-S (1.6): 180 s on 16 vCPUs (AMD EPYC).", "HSE06 single points in our DFT code, from r²SCAN+rVV10's states (126 atoms): 35 s on one H100.", "basin hopping on the learned potentials PET-MAD-XS and PET-MAD-S (1.6), 2 runs (128 atoms): 1,639 to 2,383 s each on 16 vCPUs (AMD EPYC, Intel Xeon).", "random changes to structures, with no calculation, 2 runs: 8 to 10 s each on 4 vCPUs (AMD EPYC).", "relaxations with a learned potential, and not DFT, 2 runs (128 atoms): 27 to 34 s each on one shared H100.", "r²SCAN+rVV10 relaxations of a coverage's candidates in our DFT code, with other functionals' single points (128 atoms): 2,836 s on 16 vCPUs (Intel Xeon).", "r²SCAN+rVV10 relaxations of the surfaces that products leave behind, in our DFT code, with other functionals' single points (124 atoms): 744 s on 16 vCPUs (AMD EPYC).", "HSE06 single points in our DFT code, from r²SCAN+rVV10's states (128 atoms): 63 s on one H200."]}